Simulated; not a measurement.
{"formula": "Cs2TeCl6", "space_group": "Fm-3m", "property": "surface energy and band edges", "of": {"face": "(1 1 1)", "termination": "CsCl3, with Te at 1.48 Å beneath it as cut"}, "method": {"name": "r²SCAN+rVV10 on a slab, with HSE06 for the band edges that are marked so", "program": "dft", "known_error": "In our tests on ten faces, ionisation energies were on average 0.4 eV off in HSE06 and 0.8 in r²SCAN, and up to 1.1 and 1.7 too low (MgO), and seven faces' affinities 0.3 and 0.4 eV off on average, and up to 0.9 and 1.2; the surface energy is untested."}, "notes": ["The cut breaks 12.9 Cs–Cl (3.67 Å) bonds per nm², for the two new faces together.", "The slab is bare and stoichiometric. A learned potential (PET-OMat) chose its cut and starting positions, from which r²SCAN+rVV10 relaxed it, with its middle held. A reconstruction may have been missed.", "The remaining notes are on the crystal's structure and ground state.", "The gap of a halide in r²SCAN+rVV10 is typically 25 to 35% too narrow, by our tests.", "With spin–orbit coupling a gap in r²SCAN+rVV10 is usually too narrow, so it needn't be nearer the real one than the gap without."], "structure": {"cell": {"a": 10.37}, "sites": [["Cs", "8c", 0.25, 0.25, 0.25], ["Te", "4a", 0, 0, 0], ["Cl", "24e", 0.2462, 0, 0]], "relaxed_in": "r²SCAN+rVV10", "starting_structure": "a measured one from the Crystallography Open Database", "slab": {"atoms": 36, "thickness_A": 23.9, "surface_cell": {"a": 7.33, "b": 7.33, "gamma": 120.0}}}, "values": {"surface_energy_J_per_m2": 0.16, "ionisation_energy_eV": 6.14, "electron_affinity_eV": 3.38, "ionisation_energy_hse06_eV": 6.46, "electron_affinity_hse06_eV": 3.17, "gap_at_face_eV": 2.76, "tensile_surface_stress_averaged_over_directions_N_per_m": 0.0, "outer_atoms_move_out_from_slab_middle_A": {"Cl": 0.01, "Cs": -0.12}}, "ground_state": {"method": "r²SCAN+rVV10", "program": "dft", "energy_above_hull_meV_per_atom": 0, "magnetic_order": "none"}, "notes_on_the_results": {"notes": ["The values leave out spin–orbit coupling, which takes the crystal's gap from 2.76 to 2.64 eV, and can move both band edges."]}, "run_times": {"this_property": ["The learned potential PET-OMat, first guess at the structure, which DFT may not use (9 atoms): 12 s on 4 vCPUs (AMD EPYC).", "The learned potential PET-OMat, screening and relaxations of candidate slabs, 3 runs (at most 128 atoms): from 62 s (1 face) to 4.0 min (7 faces) on 16 vCPUs (AMD EPYC), summing to 6.3 min.", "r²SCAN+rVV10 relaxation in a fixed cell, 6 runs (cell with vacuum): from 12 s (36 atoms, 9 k-points, 2 steps) to 38 s (72 atoms, 3 k-points, 4 steps) on 16 vCPUs (AMD EPYC), summing to 2.5 min.", "r²SCAN+rVV10 single point, 6 runs: from 8 s (9 atoms, 45 k-points) to 34 s (27 atoms, 6 k-points, cell with vacuum) on 4 vCPUs (AMD EPYC), summing to 1.9 min.", "r²SCAN+rVV10 single point, 6 runs: from 8 s (9 atoms, 99 k-points) to 43 s (72 atoms, 9 k-points, cell with vacuum) on 16 vCPUs (AMD EPYC), summing to 2.0 min.", "r²SCAN+rVV10 single point with band energies, 3 runs (cell with vacuum): from 16 s (36 atoms, 9 k-points, bands at 7 k-points) to 71 s (72 atoms, 9 k-points, bands at 15 k-points) on 16 vCPUs (AMD EPYC), summing to 1.9 min.", "r²SCAN+rVV10 single point with band energies, 2 runs (9 atoms, bands at 1 k-point): 6 s (3×3×3 k-mesh) and 7 s (4×4×4 k-mesh) on 4 vCPUs (AMD EPYC).", "HSE06 single point (9 atoms, 4×4×4 k-mesh): 9 s on 16 vCPUs (AMD EPYC).", "HSE06 single point, 3 runs (cell with vacuum): from 23 s (27 atoms, 4 k-points) to 64 s (45 atoms, 2 k-points) on 16 vCPUs (AMD EPYC), summing to 2.2 min.", "Together these used 4.2 vCPU-hours.", "These runs were for 3 cuts of its faces together."]}}